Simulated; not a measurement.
{"formula": "NaTlCu2F8", "space_group": "I422", "property": "a calculation that gave no result", "of": {"calculation": "magnetocrystalline anisotropy", "settings": {"functional": "r2SCAN", "self-consistent": false}}, "method": {"name": "magnetocrystalline anisotropy, for the crystal as relaxed in r²SCAN+U (U = 3 eV on Cu)", "program": "dft"}, "notes": ["The remaining notes are on the crystal's structure and ground state.", "In our tests on five chlorides and bromides, the gap in r²SCAN with a U was up to 1.5 eV too narrow. We have tested no fluoride, whose gap may be several eV too narrow.", "r²SCAN+U can choose the wrong magnetic order, or give one to a crystal that really has none.", "Where Cu is beyond divalent, the gap and the moments can be false: r²SCAN with a U gave both to LaCuO₃, whose films are paramagnetic metals (Wang et al., arXiv:2504.07369, 2025)."], "structure": {"cell": {"a": 5.324, "c": 10.22}, "sites": [["Na", "2a", 0, 0, 0], ["Tl", "2b", 0, 0, 0.5], ["Cu", "4d", 0, 0.5, 0.25], ["F", "16k", 0.1752, 0.3093, 0.6222]], "relaxed_in": "r²SCAN+U (U = 3 eV on Cu)", "starting_structure": "a calculated one, made by putting other elements into a structure from the Materials Project or the Crystallography Open Database and relaxing it with the learned potential PET-OMat"}, "ground_state": {"method": "r²SCAN+U", "program": "dft", "energy_above_hull_meV_per_atom": 0, "magnetic_order": "antiferromagnetic"}, "notes_on_the_results": {"notes": ["The anisotropy is not settled, since the spins' response to spin–orbit coupling could not be solved in second variation. Self-consistent runs, which don't need that response, weren't made."]}, "run_times": {"this_calculation": ["r²SCAN single point with force-theorem magnetic anisotropy, stopped by an error (24 atoms, 75 k-points, spin-polarised): 85 s on 16 vCPUs (Intel Xeon).", "r²SCAN single point (24 atoms, 75 k-points, spin-polarised): 43 s on 4 vCPUs (AMD EPYC).", "pymatgen, Ewald sums of magnetic dipoles: 2 s on 4 vCPUs (Intel Xeon).", "Together these used 26 vCPU-minutes."]}}